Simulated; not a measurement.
{"formula": "Sm3NiGaS7", "space_group": "P6_3", "property": "refractive index and optical absorption", "method": {"name": "r²SCAN by independent particles, moved to HSE06's gap, without excitons, local fields, phonons or spin–orbit coupling", "program": "our DFT code", "known_error": "We have no test on magnets or with 4f electrons held in the core, and in our tests on 54 other crystals with direct gaps over 1.2 eV, it missed the refractive index measured below the gap by 3% on average."}, "notes": ["In a magnet one shift for all transitions is crude, and those within an ion's own shell, which colour many such crystals, are missing. The 4f electrons of Sm are held in the core, so every transition from or to them is missing, and the real crystal can absorb light below these onsets.", "HSE06 can open a false gap in a magnetic chalcogenide, pnictide or intermetallic compound of V, Cr, Fe, Co or Ni that is really a metal, or make a real gap far too wide: in one of our tests three times the measured one.", "The onsets share the error of HSE06's gap. In our tests on 44 magnetic insulators of 3d metals, HSE06 missed the measured gap, mostly an edge of absorption, by 0.7 eV on average, and was usually too wide.", "The remaining notes are on the crystal's structure and ground state.", "Sm is calculated as trivalent, with its 4f electrons held in the core, so their moment and levels are left out. Its PAW file is pslibrary's, regenerated with an added f projector that was set by agreement with VASP.", "Sm's empty 4f level may really lie below the conduction band, and narrow the gap.", "r²SCAN can choose the wrong magnetic order, or give one to a crystal that really has none."], "caution": "The crystal's structure or ground state is in some doubt; see the notes after the results.", "values": {"refractive_index_at_long_wavelengths": 2.49, "electronic_permittivity": 6.21, "refractive_index_at_589_nm": 2.62, "refractive_index_at_589_nm_by_polarisation": {"across c": 2.6, "along c": 2.66}, "birefringence_at_long_wavelengths": 0.035, "birefringence_at_589_nm": 0.061, "abbe_number": 14, "onset_of_direct_absorption_at_1_per_μm_eV": 3.0, "onset_above_band_gap_eV": 0.13, "onset_of_direct_absorption_at_10_per_μm_eV": 3.1, "direct_absorption_at_589_nm_per_μm": 0, "efficiency_of_an_ideal_solar_cell_0.5_μm_thick_by_direct_absorption_percent": 4.3}, "structure": {"cell": {"a": 9.746, "c": 6.188}, "sites": [["Sm", "6c", 0.1566, 0.376, 0], ["Ni", "2a", 0, 0, 0.1732], ["Ga", "2b", "1/3", "2/3", 0.5755], ["S", "2b", "1/3", "2/3", 0.2132], ["S", "6c", 0.0896, 0.5671, 0.7262], ["S", "6c", 0.0984, 0.2288, 0.4121]], "relaxed_in": "r²SCAN", "starting_structure": "a calculated one from the Materials Project"}, "ground_state": {"method": "r²SCAN", "program": "our DFT code", "energy_above_hull_meV_per_atom": 0, "magnetic_order_without_4f_moments": "antiferromagnetic"}, "notes_on_the_results": {"notes": ["Every transition is moved up by 1.29 eV, which makes the least direct gap 3.00 eV, as in HSE06. The band gap in HSE06 is 2.87 eV, and without phonons nothing is absorbed between the two.", "The transition across r²SCAN's least direct gap, at L, is weak: its Kane energy 2|p|²/m is 0.05 eV, as a mean over polarisations (0.07 across c and 0.00 along c). The first transition at that point whose mean Kane energy is 1 eV or more lies 2.42 eV higher.", "Up to 10 eV, the mean ε₂, smoothed, has peaks of 1.6 at 3.2 eV and 10 at 6.2 eV.", "Sunlight (AM1.5G) offers 2.6 mA/cm² above the band gap of 2.87 eV, of which a film 500 nm thick on a mirror, with no reflection at its front, absorbs 1.8 by direct transitions. With only the radiative loss of a perfect absorber with that gap, a film's efficiency would be 4.3%.", "The remaining notes are on the crystal's structure and ground state.", "Without a U, the gap in r²SCAN of a compound with moments on an open d shell can be several times too narrow."]}, "run_times": {"this_property": ["Our DFT code, HSE06 single point with band energies (24 atoms, 36 k-points, bands at 3 k-points, spin-polarised): 9.2 min on 32 vCPUs (AMD EPYC).", "Our DFT code, r²SCAN single point with independent-particle optics, 2 runs (24 atoms, 96 k-points, spin-polarised): 81 s (1 k-point for the optics, 80 empty bands) and 33 min (137 empty bands) on 16 vCPUs (AMD EPYC).", "Together these used 14 vCPU-hours."]}}